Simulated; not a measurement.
{"formula": "CsTeSe3", "space_group": "P2_1/c", "property": "orbital make-up of the electronic states", "method": {"name": "r²SCAN+rVV10, with Löwdin's projections of the states", "program": "our DFT code", "known_error": "In our tests on 61 crystals, our DFT code and VASP agreed within 0.05 eV on a centre and 1 point on a share nine times in ten, but another choice of orbitals often changes a share by 10 to 60% of itself, and typically moves a centre by 0.1 eV, or by 0.3 for an early metal's d and 0.7 for a metal's p."}, "notes": ["Our DFT code projects the states on free atoms' orbitals, made orthogonal by Löwdin's method, and our own script averages over energy, so counts and shares are approximate.", "A shell's centre is the mean energy of the middle 80% of its filled states, over all its element's atoms, and its marks are the means around their 10% and 90% points. Its count includes its share of the bonds, so a formally empty shell has one too.", "Energies are from the valence-band top, and states are counted down to −17 eV. A shell may have gaps between its marks, so its centre is a mean and needn't be a level. Weight in a distant band can pull a mark far out, and the centre too.", "The shares of the highest filled and the lowest empty state are means over any states that are degenerate with them. Those within 0.3 eV can differ, since a flatter band nearby can outweigh that state.", "The rest of the states lies in shells that aren't named, such as most elements' outer s, or in no orbital, as between the atoms. Most metals' empty p shells aren't projected on, so their neighbours' counts and shares take in part of that weight.", "The empty d shell of Cs isn't projected on, so the other atoms' shares take in part of that weight.", "These states are calculated without spin–orbit coupling, which would split Cs 5p, Se 4p and Te 5p.", "The remaining notes are on the crystal's structure and ground state.", "Without spin–orbit coupling, a narrow gap in r²SCAN+rVV10 of a compound of Sb, Te, Hg or Tl can be too wide as well as too narrow."], "values": {"filled_shells": {"Cs 5p": {"electrons_per_atom": 6.0, "centre_eV": -8.71, "lower_mark_eV": -8.8, "upper_mark_eV": -8.6}, "Te 5s": {"electrons_per_atom": 1.9, "centre_eV": -11.15, "lower_mark_eV": -13.9, "upper_mark_eV": -5.6}, "Te 5p": {"electrons_per_atom": 3.8, "centre_eV": -3.23, "lower_mark_eV": -7.2, "upper_mark_eV": -1.1}, "Se 4p": {"electrons_per_atom": 4.4, "centre_eV": -3.05, "lower_mark_eV": -6.5, "upper_mark_eV": -0.9}}, "shares_within_0.3_eV_of_the_valence_band_top_percent": {"Se 4p": 68, "Te 5p": 23, "Te 5s": 5, "the rest": 4}, "shares_within_0.3_eV_of_the_conduction_band_bottom_percent": {"Se 4p": 53, "Te 5p": 31, "Te 5s": 1, "the rest": 15}, "shares_of_the_highest_filled_state_percent": {"Se 4p": 65, "Te 5p": 25, "Te 5s": 5, "the rest": 4}, "shares_of_the_lowest_empty_state_percent": {"Se 4p": 58, "Te 5p": 25, "Te 5s": 1, "the rest": 16}}, "structure": {"cell": {"a": 7.44, "b": 6.756, "c": 13.426, "beta": 95.66}, "sites": [["Cs", "4e", 0.1384, 0.1104, 0.3568], ["Te", "4e", 0.3762, 0.5663, 0.6246], ["Se", "4e", 0.1151, 0.5975, 0.4678], ["Se", "4e", 0.3469, 0.0059, 0.7095], ["Se", "4e", 0.4528, 0.1982, 0.5798]], "relaxed_in": "r²SCAN+rVV10", "starting_structure": "a calculated one from the Materials Project"}, "ground_state": {"method": "r²SCAN+rVV10", "program": "our DFT code", "energy_above_hull_meV_per_atom": 0, "magnetic_order": "none"}, "notes_on_the_results": {"notes": ["The highest energy at which Cs 5p holds most of the states is −8.56 eV, and the next band begins 2.90 eV above that."]}, "run_times": {"this_property": ["Our DFT code, r²SCAN+rVV10 single point with density of states (20 atoms, 48 k-points, 320-point k-mesh for the density of states): 1.8 min on 16 vCPUs (AMD EPYC)."]}}